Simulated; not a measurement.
{"formula": "Zr2TiPd3", "space_group": "Cmmm", "property": "plasma frequency and Fermi velocity", "method": {"name": "r²SCAN", "program": "The DFT code and BoltzTraP2 26.3.1", "known_error": "In our tests on 28 metals, its plasma frequencies missed the measured ones by 13% in the median and were mostly too high, most of all in the magnets Fe and FeSn, at 1.7 and 2.6 times the measured."}, "notes": ["BoltzTraP2 interpolated the bands from 836 irreducible k-points. The sums over the Fermi surface are at 300 K, without spin–orbit coupling. The plasma frequency is Drude's, unscreened. All electrons are taken to have one mean free path λ, which isn't calculated. Correlations that make electrons heavier are left out.", "These are the figures of the magnetic order that is given, and can change much with that order."], "caution": "The crystal's structure or ground state is in some doubt; see the notes after the results.", "structure": {"cell": {"a": 4.45, "b": 14.398, "c": 3.318}, "sites": [["Zr", "4i", 0, 0.3263, 0], ["Ti", "2a", 0, 0, 0], ["Pd", "2c", 0.5, 0, 0.5], ["Pd", "4j", 0, 0.138, 0.5]], "relaxed_in": "r²SCAN", "starting_structure": "a calculated one from the Alexandria database"}, "values": {"plasma_frequency_eV": 3.85, "rms_fermi_velocity_1e5_m_per_s": 3.77, "resistivity_times_mean_free_path_1e-16_ohm_m2": 13.6, "lowest_plasma_frequency_eV": 3.02, "highest_plasma_frequency_eV": 4.68, "resistivity_times_mean_free_path_along_best_axis_1e-16_ohm_m2": 9.46, "resistivity_times_mean_free_path_along_worst_axis_1e-16_ohm_m2": 22.8, "spin_polarisation_of_current_percent": -2}, "ground_state": {"method": "r²SCAN", "program": "dft", "energy_above_hull_meV_per_atom": 92, "magnetic_order": "ferromagnetic", "kind_of_order_is_decided_in_this_method": false}, "notes_on_the_results": {"notes": ["The plasma frequency is 4.68 eV along c, 3.67 along a and 3.02 along b, with a root mean square of 3.85.", "The resistivity times λ is 9.46 × 10⁻¹⁶ Ω m² along c, 14.1 along a and 22.8 along b, with a harmonic mean of 13.6.", "The mean plasma frequency is 2.70 eV for the majority spin and 2.74 eV for the minority spin, which add in squares. In these sums the two spins have 0.41 and 0.30 states per eV and atom, with root-mean-square velocities of 3.48 and 4.14 × 10⁵ m/s. With one relaxation time, the current's spin polarisation is 2%, in favour of the minority spin.", "The remaining notes are on the crystal's structure and ground state.", "The magnetic order is undecided, since the lowest states are too close to rank with confidence. DFT often gives a metal weak moments that the real one lacks, so this one's may not be real."]}, "run_times": {"this_property": ["r²SCAN single point with band energies, 6 runs (6 atoms, 960 k-points, spin-polarised): from 9 s (bands at 418 k-points) to 38 s (bands at 320 k-points) on 16 vCPUs, summing to 2.4 min.", "BoltzTraP2, band interpolation and Boltzmann transport, 3 runs (6 atoms, 13 bands): from 11 s (132 irreducible k-points) to 13 s (336 irreducible k-points) on 4 vCPUs (AMD EPYC), summing to 36 s.", "Together these used 41 vCPU-minutes."]}}